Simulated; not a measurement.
{"formula": "K2EuSiSe5", "space_group": "P2_1/c", "property": "relaxed structure and ground state", "method": {"name": "PBE+D3", "program": "dft", "in_general": "The crystal is relaxed with density functional theory in a plane-wave PAW code, using PBE+D3, with spin. That is PBE, a GGA functional, with the D3(BJ) correction for dispersion forces. DFT starts from a learned potential's guess (PET-MAD or PET-OMat) where that lies near the starting structure, and from the starting structure too where the guess goes far. A few collinear magnetic orders are tried wherever a moment survives, and the relaxation keeps the starting symmetry unless such an order lowers it. All this is at 0 K, for perfectly ordered crystals, without zero-point energy, spin–orbit coupling or a Hubbard U."}, "caution": "Some of these results are doubtful; see the notes after them.", "structure": {"cell": {"a": 11.587, "b": 9.733, "c": 8.763, "beta": 90.92}, "sites": [["K", "4e", 0.0503, 0.1999, 0.0337], ["K", "4e", 0.1961, 0.5542, 0.864], ["Eu", "4e", 0.4855, 0.2296, 0.0978], ["Si", "4e", 0.253, 0.0172, 0.7943], ["Se", "4e", 0.0737, 0.5149, 0.193], ["Se", "4e", 0.25, 0.6363, 0.4963], ["Se", "4e", 0.288, 0.2403, 0.855], ["Se", "4e", 0.4025, 0.5394, 0.1351], ["Se", "4e", 0.4209, 0.5619, 0.6719]], "relaxed_in": "PBE+D3", "starting_structure": "a measured one from the Crystallography Open Database", "before_relaxation": {"space_group": "P2_1/c", "cell": {"a": 11.669, "b": 9.844, "c": 8.917, "beta": 91.58}, "sites": [["K", "4e", 0.0602, 0.1973, 0.0443], ["K", "4e", 0.1959, 0.5581, 0.8718], ["Eu", "4e", 0.4838, 0.2337, 0.1029], ["Si", "4e", 0.2526, 0.0218, 0.7879], ["Se", "4e", 0.0742, 0.5159, 0.1947], ["Se", "4e", 0.2427, 0.622, 0.4944], ["Se", "4e", 0.2855, 0.2404, 0.8495], ["Se", "4e", 0.3977, 0.5405, 0.139], ["Se", "4e", 0.4063, 0.5638, 0.6556]]}}, "values": {"volume_Å3_per_atom": 27.45, "density_g_per_cm3": 4.39, "formation_energy_eV_per_atom": -1.131, "band_gap_eV": 0.29, "least_direct_gap_eV": 0.3, "magnetic_order": "antiferromagnetic", "net_spin_moment_μB_per_formula_unit": 0.0, "largest_atomic_spin_moment_μB": 6.76}, "measured": ["Measured at 171 K: a = 11.669 Å, b = 9.844 Å, c = 8.917 Å and β = 91.58° (Evenson and Dorhout, Inorganic Chemistry, 2001; COD 4319632). The relaxed volume is 3.5% smaller. In the measured cell, the relaxed fractional coordinates put every atom within 0.23 Å of its measured place. One Se atom's nearest Se in the measured crystal lies at 2.43 Å, and in the relaxed one those two lie 2.59 Å apart. Either the calculation or the measurement may be at fault, since published coordinates are often much less sure than the cell."], "notes_on_the_results": {"notes": ["Relaxed K₂EuSiSe₅: space group P2_1/c, 36 atoms in the primitive cell, 27.45 Å³ per atom, 4.39 g/cm³", "Neighbours: K1 has 8 Se at 3.21 to 4.02 Å, 1 Si at 3.64 Å and 1 K at 3.84 Å. K2 has 7 Se at 3.12 to 3.39 Å. Eu has 9 Se at 3.01 to 3.31 Å. Si has 4 Se (2 at 2.27, 1 at 2.31 and 1 at 2.32 Å) [SiSe₄ tetrahedron, angles 101 to 116°]. Se1 has 1 Si at 2.27 Å and 6 K at 3.23 to 3.69 Å. Se2 has 1 Si at 2.32 Å, 1 Se at 2.59 Å (Si–Se–Se 105°), 4 K (3 at 3.28 to 3.54 and 1 at 4.02 Å) and 1 Eu at 3.31 Å. Se3 has 1 Si at 2.27 Å, 2 Eu at 3.10 and 3.25 Å and 3 K (1 at 3.21, 1 at 3.24 and 1 at 3.95 Å). Se4 has 1 Si at 2.31 Å, 1 Se at 2.81 Å (Si–Se–Se 96°), 3 Eu (1 at 3.18, 1 at 3.24 and 1 at 3.31 Å) and 1 K at 3.35 Å. Se5 has 2 Se at 2.59 and 2.81 Å, 3 Eu (1 at 3.01, 1 at 3.05 and 1 at 3.08 Å) and 1 K at 3.12 Å. The shortest Eu–Si distance is 3.97 Å.", "DFT ends in this structure both from the starting structure and from a learned potential's guess.", "Formation energy: −1.131 eV per atom, from bcc K (space group Im-3m), bcc Eu (space group Im-3m, antiferromagnetic in PBE+D3), Si (space group Fd-3m) and trigonal Se (space group P3_121).", "Magnetism: undecided, since the lowest states are too close to rank with confidence. One has a net moment of 3.5 μB per formula unit, and the results here are for another, which is antiferromagnetic, with no net moment. Spins are parallel out to 4.40 Å, and opposed in all of the Eu–Eu pairs at 4.80 Å and in all at 5.55 Å. The spins form alternating (010) layers, 4.9 Å apart. The moments within atomic spheres, whose radii are about 0.4 of each atom's shortest bond and so grow with it, are Eu ±6.76 μB.", "This is the lowest state found from 13 collinear starts. On the structure relaxed from parallel spins, rougher runs with fewer k-points give the states these energies in meV per Eu, by the share of Eu–Eu pairs that are opposed: this order (none at 4.40 Å, all at 4.80 Å, all at 5.55 Å and none at 11.59 Å), −1.2; none at 4.40 Å, all at 4.80 Å, all at 5.55 Å and all at 11.59 Å, −1.1; half at 4.40 Å, all at 4.80 Å, 1/3 at 5.55 Å and all at 11.59 Å, −1.1; all at 4.40 Å, all at 4.80 Å, 1/3 at 5.55 Å and all at 11.59 Å, −1.0; parallel, 0. With the full k-points, and relaxed only where that promised a gain, this state lies 1.1 meV per Eu below parallel spins. Relaxing this order promised next to no gain, so its structure is the one to which the parallel start relaxed. In the rougher runs, an opposed order at −1.0 meV per Eu has a gap in PBE+D3 that is 0.06 eV wider than parallel spins'. The list leaves out further states, from −1.0 up.", "Band gap (PBE+D3): 0.29 eV, indirect, from the zone-boundary point k = (0.5, 0.5, 0) to a point near k = (0.28, 0, 0.25). The least direct gap is 0.30 eV, at a point near k = (0.28, 0, 0.25). But PBE puts europium's filled 4f states too high, so the real gap may be much wider. Here k is in the reciprocal axes of the conventional cell."], "on_the_method": {"caveats": ["The least direct gap is 0.30 eV, at a point near k = (0.28, 0, 0.25). But PBE puts europium's filled 4f states too high, so the real gap may be much wider."]}}, "run_times": {"this_calculation": ["The learned potential PET-OMat, first guess at the structure, which DFT may not use (36 atoms): 8 s on 4 vCPUs (Intel Xeon).", "PBE+D3 single point, 23 runs (spin-polarised): from 12 s (36 atoms, 12 k-points, light settings) to 1.9 min (36 atoms, 54 k-points) on 16 vCPUs, summing to 14 min.", "PBE+D3 relaxation, 2 runs (36 atoms, spin-polarised): 61 s (24 k-points, 8 steps) and 77 s (12 k-points, 9 steps) on 16 vCPUs (AMD EPYC).", "PBE+D3 single point with band energies, 3 runs (36 atoms, 54 k-points, spin-polarised): from 2.1 min (bands at 26 k-points) to 5.0 min (bands at 71 k-points) on 16 vCPUs, summing to 12 min.", "s-dftd3, D3 dispersion energies at several volumes (36 atoms): 2 s on 4 vCPUs (AMD EPYC).", "Together these used 7.5 vCPU-hours."]}}